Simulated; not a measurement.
{"formula": "MgS2O7", "space_group": "P-1", "property": "point defect", "of": {"defect": "N on O's site", "site": ["O", "2i", 0.2175, 0.5245, 0.8624]}, "method": {"name": "r²SCAN supercell at one k-point, searched from several starting structures in PBEsol, relaxed in VASP, given its energies by single points in our DFT code, corrected for its size, and set against HSE06's band edges", "program": "VASP 6.6.1 for the supercells' structures, with our DFT code for their energies, our DFT code for the band edges and the permittivity, our DFT code for the search for higher spins, and pydefect 0.10.1 for the correction", "known_error": "Twenty-four acceptors' levels were 0.26 eV from measured ones on average, and mostly too deep; formation energies were 0.5 eV off for Schottky and Frenkel pairs, nearly all in halides, and a like calculation of neutral oxygen vacancies was 0.8 eV off. All those tests but the oxygen vacancies' had VASP's energies for the supercells, and not our DFT code's. For those energies the cells weren't relaxed again in our DFT code, which would usually change the energies only slightly. A capture's relaxation and emission peak are more sensitive to that."}, "notes": ["Charges from +1 to −1 were calculated, in a supercell of 60 atoms whose images lie 9.6 Å apart. There, at one mean-value k-point, away from Γ, VASP relaxed eleven defect structures with PBEsol, and then, with r²SCAN, the best at each charge that the defect held. A relaxation stops, often at its first step in the second functional, once it is predicted to gain under 4 meV more in the first or 8 meV in the second, and that gain is counted. One that runs out of steps may have up to 50 meV left. The size correction (after Kumagai and Oba) uses a static permittivity of 3.8 to 5.1 by axis. Of three sites it is on the one that is lowest at a charge of −1, by 1.37 and 1.41 eV in PBEsol. Its other charges were started only there, and on another site its levels may differ. Of the seven sites that O has, only three were calculated.", "The remaining notes are on the crystal's structure and ground state.", "The gap in r²SCAN is typically 20 to 30% too narrow, by our tests."], "caution": "Some of these results are doubtful; see the notes after them.", "structure": {"cell": {"a": 4.912, "b": 6.978, "c": 8.241, "alpha": 92.39, "beta": 94.72, "gamma": 105.92}, "sites": [["Mg", "1a", 0, 0, 0], ["Mg", "1h", 0.5, 0.5, 0.5], ["S", "2i", 0.0032, 0.6427, 0.2661], ["S", "2i", 0.3689, 0.7506, 0.811], ["O", "2i", 0.0885, 0.8072, 0.1643], ["O", "2i", 0.1597, 0.3208, 0.6034], ["O", "2i", 0.159, 0.8596, 0.8199], ["O", "2i", 0.2175, 0.5245, 0.8624], ["O", "2i", 0.2308, 0.5571, 0.3155], ["O", "2i", 0.3969, 0.1894, 0.0633], ["O", "2i", 0.4464, 0.7294, 0.6469]], "relaxed_in": "r²SCAN", "starting_structure": "a calculated one from the Materials Project"}, "values": {"host_band_gap_eV": 7.86, "stable_charges": null, "transition_levels": [{"charges": "+1/0", "above_valence_band_eV": null, "below_conduction_band_eV": null}, {"charges": "0/-1", "above_valence_band_eV": 2.98, "below_conduction_band_eV": 4.88}], "formation_energy_with_fermi_level_at_valence_band_top_eV": {"+1": null, "0": 3.18, "-1": 6.16}, "formation_energy_with_fermi_level_in_mid_gap_eV": 2.23, "growth_for_these_energies": {"favours_the_defect": "most", "chemical_potentials_from_elements_at_0_K_eV": {"N": -1.03, "O": -1.73}, "in_equilibrium_with": ["N₂ gas at 1000 K and 1 bar", "elemental S", "solid MgSO₄ from the Materials Project"]}, "unpaired_electrons": {"+1": null, "0": 1, "-1": 0}, "capture_of_a_carrier": {"charge_before": 0, "captures": "electron", "zero_phonon_line_eV": 4.88, "relaxation_energy_eV": 1.39, "mean_phonon_energy_meV": 97, "huang_rhys_factor": 14.3, "classical_barrier_to_nonradiative_capture_eV": 2.2, "emission_peak_if_radiative_eV": 3.5, "emission_width_at_300_K_eV": 0.89}}, "ground_state": {"method": "r²SCAN", "program": "our DFT code", "energy_above_hull_meV_per_atom": 0, "magnetic_order": "none"}, "notes_on_the_results": {"notes": ["Aligned by the mean electrostatic potential, HSE06's valence-band top lies 0.87 eV below r²SCAN's, and its conduction-band bottom 0.44 eV above r²SCAN's, whose gap is 6.55 eV with the supercell's settings. Unless it is said below, a deep level stays put while those edges move, so its depth changes by that edge's shift.", "The formation energies and levels are from single points in our DFT code with r²SCAN, at the same k-point, on the structures that VASP relaxed: the perfect cell's and the defect's at charges of +1, 0 and −1. The elements' energies are our DFT code's too, as the chemical potentials are. The structures, the spins, the orbitals that decide which states count and the relaxation that follows a capture are VASP's. So are r²SCAN's own gap and band edges above, and the energy by which the perfect crystal traps a carrier, which therefore compares only roughly with the energies here.", "At a charge of −1, it has 2 S at 1.57 Å, where O had 2 S at 1.64 Å. At a charge of 0, with one unpaired electron and 65% of the atoms' spin on one N, it has 2 S at 1.66 Å, where O had 2 S at 1.64 Å. At a charge of +1, it has 2 S at 1.65 Å, where O had 2 S at 1.64 Å, and lies 0.3 Å off the site.", "Where a closed shell's last filled and first empty orbitals lay close in energy and were at least partly localised, our DFT code relaxed it in r²SCAN both without spin and as a triplet. For the charge of +1, where they lay 0.08 eV apart, the triplet puts a hole into the valence band, and so isn't counted as a state of the defect; its total energy is 0.33 eV lower than the closed shell's. With the true, wider gap the defect might hold such a triplet, so the spin at +1 is unsure in r²SCAN. No state with opposed spins and no net moment was sought.", "For the charge of +1 the higher spin is passed over only for how its spread carriers are counted. With the true, wider gap the defect might hold them otherwise than in r²SCAN, and that spin might then be the lower. So the energy at a charge of +1 turns on that, and isn't settled. That leaves the list of stable charges and the level (+1/0) unsettled.", "At a charge of 0 the defect can capture an electron from the conduction-band bottom, which frees 4.88 eV. The atoms then move, by 1.8 amu^½ Å in mass-weighted distance, and give 1.39 eV to phonons, so the emission peaks at 3.50 eV. Of that relaxation, 0.45 eV is the correction for the cell's size, mostly for the ions' polarisation beyond it. The motion and its forces are only those within the cell. By the forces that set off that motion, the phonons' mean energy is 97 meV, and so the Huang–Rhys factor is 14. That makes the band 0.87 eV wide at half its height in the cold, and 0.89 eV at 300 K. The two states' parabolas cross 2.2 eV up, which is the classical barrier to capture without light. Any error in HSE06's gap passes into these energies. Stiff modes rule the phonons' mean energy, so the Huang–Rhys factor is a lower bound. The electron is taken from its band's edge, though by this method it first traps itself in this crystal, by 3.31 eV, which would lower the zero-phonon line by as much. In our tests in GaN, this method's emission peaks were 0.15 to 0.9 eV too low.", "This method gives each carrier all of its band edge's move from r²SCAN to HSE06, or none of it, though a carrier may really take a part. Carriers that several atoms near the defect share are given none, which may leave the calculated state too low at a charge of +1. So the energy at a charge of +1 turns on that, and isn't settled. That leaves the same results unsettled.", "N₂ and O₂ are taken as no richer than at 1000 K and 1 bar, and all else is at 0 K. With the Fermi level less than 1.70 eV below the conduction-band bottom its energy is below zero, so it would form until it had pushed the Fermi level back.", "By this method, the last hole at a charge of +1 is bound hardly more deeply, if at all, than one that traps itself in the perfect crystal, which gains 1.07 eV with its self-interaction avoided. So it may belong or pass to the host, and that charge may not be stable. Only the nearest neighbours are listed, so longer bonds may be left out. HSE06 often makes so wide a gap too narrow, by a few tenths of an eV or, in the widest, by over 2 eV, so levels may lie further from one edge or both than is given, and one just inside the true gap may be missed. The edges' error also passes into the formation energies of charged states, and of those with a shallow or localised carrier.", "With two or more holes, this defect may have a lower structure than the search found, since the atoms around it can then bond or move in more ways than were tried. So the values that this is likeliest to change aren't given, and the others are for the structures that were found."]}, "run_times": {"this_property": ["Our DFT code, r²SCAN single point, 5 runs: from 12 s (20 atoms, 40 k-points) to 67 s (60 atoms, 1 k-point, spin-polarised) on 4 vCPUs (Intel Xeon), summing to 3.2 min.", "Our DFT code, HSE06 single point (20 atoms, 24 k-points): 55 s on 16 vCPUs (Intel Xeon).", "Our DFT code, r²SCAN single point with band energies (20 atoms, 72 k-points, bands at 4 k-points): 14 s on 4 vCPUs (AMD EPYC 9R45).", "Our DFT code, r²SCAN DFPT Γ-point phonons, permittivity and Born charges with their ground state (20 atoms, 40 k-points, further k-points of its own for the field's response): 4 s on one H100 GPU.", "pydefect, finite-size charge corrections, 13 runs: 2 to 4 s each on 4 vCPUs, summing to 28 s.", "Our DFT code, r²SCAN relaxation of a supercell's atoms, to compare its spins, 2 runs (60 atoms, 1 k-point): 55 s (4 steps) and 2.4 min (spin-polarised, 5 steps) on 4 vCPUs (Intel Xeon).", "Its runs, timed or not, include those on the perfect crystal, and any on an element, but not those behind its hull of competing phases."]}}